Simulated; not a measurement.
{"formula": "VOF", "space_group": "Pnma", "property": "Bader charges", "method": {"name": "r²SCAN+U (U = 1 eV on V), with Bader's analysis of the density", "program": "our DFT code", "known_error": "In our tests on over 100 crystals, our DFT code's and VASP's mean charges of an element differed by 0.01 e in the median, and by about 0.3 e at most, in perchlorates, where our DFT code's match a calculation with all the electrons."}, "notes": ["A Bader charge is not an oxidation state: in a salt it's usually smaller, and in an alloy it also counts how the atoms share the space.", "Our own script averages the atoms' charges, and gives any maximum of the density on a bond between two like atoms of a non-metal or metalloid to those atoms.", "The remaining notes are on the crystal's structure and ground state.", "In our tests on oxides, the gap in r²SCAN with a U missed measured ones by 0.5 eV on average, and was about as often too wide as too narrow.", "r²SCAN+U can choose the wrong magnetic order, or give one to a crystal that really has none."], "caution": "The crystal's structure or ground state is in some doubt; see the notes after the results.", "structure": {"cell": {"a": 9.849, "b": 3.252, "c": 3.712}, "sites": [["V", "4c", 0.101, 0.25, 0.2357], ["O", "4c", 0.0212, 0.25, 0.7433], ["F", "4c", 0.2775, 0.25, 0.5616]], "relaxed_in": "r²SCAN+U (U = 1 eV on V)", "starting_structure": "a calculated one from the Materials Project"}, "values": {"mean_charges_e": {"V": 2.0, "O": -1.22, "F": -0.78}, "mean_basin_volumes_Å3": {"V": 8.1, "O": 10.6, "F": 11.0}}, "ground_state": {"method": "r²SCAN+U", "program": "our DFT code", "energy_above_hull_meV_per_atom": 35, "magnetic_order": "ferromagnetic", "kind_of_order_is_decided_in_this_method": false}, "notes_on_the_results": {"notes": ["The remaining notes are on the crystal's structure and ground state.", "The crystal lies 35 meV per atom above another structure of this formula, one from our own calculations in space group Pmn2_1.", "The magnetic order is undecided, since the lowest states are too close to rank with confidence.", "The gap depends on the order: in r²SCAN+U and on the same k-points, another state, with opposed spins and no net moment, has a gap that is 0.08 eV wider."]}, "run_times": {"this_property": ["Our DFT code, r²SCAN+U single point with Bader charges (12 atoms, 512 k-points, spin-polarised): 20 s on 16 vCPUs (Intel Xeon)."]}}